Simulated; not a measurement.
{"formula": "Ti3NbZn", "space_group": "C2/m", "property": "relaxed structure and formation energy", "method": {"name": "r²SCAN", "program": "dft", "known_error": "On alloys and other crystals with few anions or none in our tests, it missed measured formation enthalpies by 0.05 eV per atom and volumes by 1.5% on average. Its competing phases and elements may have used any of our builds. Put on one zero, their energies agreed within 0.13 meV per atom in nine of ten, but about one magnetic run in fifty ended in another state."}, "notes": ["A learned potential took the relaxation's first steps, and DFT finished it. No distortion of lower symmetry was looked for, except any that an order of spins or orbitals brings, so the crystal may be unstable against one.", "The hull is built from a list of measured and predicted phases of these elements, in the same method. Most of those were relaxed by a learned potential and then loosely by DFT, which in a few left the potential's cell as it was.", "In our tests the cohesive energies of 22 transition metals missed by 0.4 eV per atom on average, and a compound carries its elements' errors in proportion.", "The states at the Fermi level are averaged over about 0.1 eV.", "A label such as Ti1 counts that element's sites, in the structure's order.", "The formation energy is relative to ω-Ti (lower in r²SCAN than its usual form), bcc Nb and hcp Zn.", "Our list of phases has no other structure of this formula, so none was compared.", "r²SCAN can give a metal moments that are too large, or that the real one lacks, and can choose the wrong order."], "values": {"formation_energy_eV_per_atom": -0.059, "energy_above_hull_meV_per_atom": 49, "cohesive_energy_eV_per_atom": 4.45, "band_gap_eV": 0.0, "states_at_fermi_level_per_eV_per_atom": 0.91, "unenhanced_sommerfeld_coefficient_mJ_per_K2_per_mol_of_atoms": 2.15, "density_g_per_cm3": 5.97, "volume_Å3_per_atom": 16.8, "magnetic_order": "antiferromagnetic", "kind_of_order_is_decided_in_this_method": true, "net_moment_μB_per_formula_unit": 0.0, "dimensions_of_bonding": 3, "is_polar": false, "nearest_neighbours_Å": {"Zn–Zn": 2.55, "Ti–Zn": 2.68, "Nb–Nb": 2.72}, "neighbours": {"Ti1": "2 Zn at 2.68 and 3.05 Å, 5 Nb (2 at 2.79, 1 at 2.86 and 2 at 3.27 Å) and 7 Ti at 2.82 to 3.29 Å", "Ti2": "3 Zn (2 at 2.80 and 1 at 2.85 Å), 3 Nb (2 at 2.82 and 1 at 2.85 Å) and 8 Ti at 2.84 to 3.29 Å", "Ti3": "3 Zn (2 at 2.71 and 1 at 2.79 Å), 2 Nb at 2.73 and 3.20 Å and 7 Ti at 2.86 to 3.21 Å", "Nb": "3 Nb (1 at 2.72 and 2 at 3.37 Å), 10 Ti (7 at 2.73 to 2.86 and 3 at 3.20 to 3.27 Å) and 1 Zn at 3.16 Å", "Zn": "1 Zn at 2.55 Å, 8 Ti at 2.68 to 3.05 Å and 1 Nb at 3.16 Å"}, "lowest_mixture_of_other_formulas": [{"formula": "Ti2Zn", "space_group": "I4/mmm", "share_of_atoms": 0.6, "formation_energy_eV_per_atom": -0.18, "structure_is_from": "the Materials Project"}, {"formula": "Nb", "share_of_atoms": 0.2}, {"formula": "Ti", "share_of_atoms": 0.2}], "energy_above_that_mixture_meV_per_atom": 49}, "structure": {"cell": {"a": 9.883, "b": 4.643, "c": 7.713, "beta": 108.33}, "sites": [["Ti", "4i", 0.0511, 0, 0.3484], ["Ti", "4i", 0.2516, 0, 0.7552], ["Ti", "4i", 0.4323, 0, 0.1394], ["Nb", "4i", 0.3553, 0, 0.4499], ["Zn", "4i", 0.1358, 0, 0.0506]], "relaxed_in": "r²SCAN", "before_relaxation": {"source": "a calculated one from the Alexandria database", "space_group": "C2/m", "cell": {"a": 9.824, "b": 4.659, "c": 7.727, "beta": 108.24}, "sites": [["Ti", "4i", 0.0544, 0, 0.3531], ["Ti", "4i", 0.2512, 0, 0.7536], ["Ti", "4i", 0.4363, 0, 0.1416], ["Nb", "4i", 0.3568, 0, 0.4523], ["Zn", "4i", 0.1371, 0, 0.0507]]}}, "run_times": {"relaxation_and_ground_state": ["The learned potential PET-MAD, first guess at the structure, which DFT may not use (10 atoms): 11 s on 4 vCPUs (Intel Xeon).", "r²SCAN single point, 2 runs (10 atoms): 18 s (192 k-points, light settings) and 21 s (64 k-points, spin-polarised) on 4 vCPUs (AMD EPYC).", "r²SCAN single point, 43 runs (spin-polarised): from 7 s (10 atoms, 192 k-points, light settings) to 74 s (20 atoms, 288 k-points) on 16 vCPUs, summing to 15 min.", "r²SCAN relaxation, 4 runs (spin-polarised): from 39 s (10 atoms, 240 k-points, 8 steps) to 68 s (20 atoms, 112 k-points, 5 steps) on 16 vCPUs, summing to 3.6 min.", "r²SCAN single point, 4 runs (10 atoms, 192 k-points, spin-polarised, light settings): 34 s to 2.2 min each on 16 vCPUs (AMD EPYC), summing to 6.8 min.", "r²SCAN single point with band energies (20 atoms, 288 k-points, bands at 232 k-points, spin-polarised): 1.7 min on 16 vCPUs (AMD EPYC).", "Together these used 7.3 vCPU-hours."]}}